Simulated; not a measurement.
{"formula": "MgMn2O4", "space_group": "Cc", "property": "relaxed structure and formation energy", "method": {"name": "r²SCAN+U (U = 1.7 eV on Mn)", "program": "dft", "known_error": "On oxides and halides with a U in our tests, it missed measured formation enthalpies by 0.03 eV per atom and volumes by 1% on average. Its competing phases and elements may have used any of our builds. Put on one zero, their energies agreed within 0.13 meV per atom in nine of ten, but about one magnetic run in fifty ended in another state."}, "notes": ["A learned potential took the relaxation's first steps, and DFT finished it. No distortion of lower symmetry was looked for, except any that an order of spins or orbitals brings, so the crystal may be unstable against one.", "The hull is built from a list of measured and predicted phases of these elements, in the same method. Most of those were relaxed by a learned potential and then loosely by DFT, which in a few left the potential's cell as it was.", "The energies of the metals with a U, and of O₂, F₂ and Cl₂, each have a shift that is fitted to measured formation enthalpies.", "A label such as Mg1 counts that element's sites, in the structure's order.", "The formation energy is relative to hcp Mg, Mn's fitted energy and O₂'s fitted energy.", "Its gap is called direct or indirect in the zone of the magnetic cell, which is twice as large as the crystal's primitive cell and folds its bands.", "In our tests on oxides, the gap in r²SCAN with a U missed measured ones by 0.5 eV on average, and was about as often too wide as too narrow.", "r²SCAN+U can choose the wrong magnetic order, or give one to a crystal that really has none."], "caution": "Some of these results are doubtful; see the notes after them.", "values": {"formation_energy_eV_per_atom": -2.317, "energy_above_hull_meV_per_atom": 18, "band_gap_eV": 0.94, "gap_is_direct": true, "least_direct_gap_eV": 0.94, "density_g_per_cm3": 4.38, "volume_Å3_per_atom": 10.73, "magnetic_order": "antiferromagnetic", "kind_of_order_is_decided_in_this_method": true, "net_moment_μB_per_formula_unit": 0.0, "dimensions_of_bonding": 3, "is_polar": true, "nearest_neighbours_Å": {"Mn–O": 1.89, "Mg–O": 1.97}, "neighbours": {"Mg1": "4 O at 1.97 to 2.02 Å [MgO₄ tetrahedron, angles 105 to 112°]", "Mg2": "6 O (2 at 2.06, 2 at 2.07 and 2 at 2.09 Å) [MgO₆ octahedron, angles 79 to 100°]", "Mn1": "4 O at 1.99 to 2.04 Å [MnO₄ tetrahedron, angles 105 to 112°]", "Mn2": "6 O at 1.89 to 1.95 Å [MnO₆ octahedron, angles 87 to 93°]", "Mn3 and Mn4": "6 O at 1.94 to 2.20 Å [MnO₆ octahedron, uneven bonds, angles 79 to 101°]", "O1": "3 Mn (1 at 1.90 and 2 at 2.20 Å) and 1 Mg at 1.97 Å", "O2, O3 and O4": "3 Mn at 1.93 to 2.04 Å and 1 Mg at 2.06 to 2.09 Å", "O5, O6 and O7": "2 Mn at 1.94 to 1.97 Å and 2 Mg at 1.99 to 2.09 Å", "O8": "4 Mn at 1.89 to 2.19 Å"}, "shortest_distances_of_other_pairs_Å": {"Mg–Mn": 2.94, "Mn–Mn": 2.97, "Mg–Mg": 3.47}, "lowest_mixture_of_other_formulas": [{"formula": "MgMn5O8", "space_group": "I-4m2", "share_of_atoms": 0.667, "formation_energy_eV_per_atom": -2.196, "structure_is_from": "the Materials Project"}, {"formula": "Mg2MnO4", "space_group": "P4_122", "share_of_atoms": 0.333, "formation_energy_eV_per_atom": -2.598, "structure_is_by_analogy": true}], "energy_above_that_mixture_meV_per_atom": 13}, "measured": ["Measured on MgMn2O4 (phase not stated): saturation moment per atom 0.029 μB (4.2 K, approximate).", "Measured on MgMn2O4 (I41/amd): volume 10.88 Å³/atom (diffraction)."], "structure": {"cell": {"a": 10.319, "b": 5.973, "c": 10.408, "beta": 110.48}, "sites": [["Mg", "4a", 0, 0.2437, 0], ["Mg", "4a", 0.0737, 0.2493, 0.6878], ["Mn", "4a", 0.1493, 0.2563, 0.3767], ["Mn", "4a", 0.3249, 0.0013, 0.1879], ["Mn", "4a", 0.3253, 0.2427, 0.9384], ["Mn", "4a", 0.3253, 0.4995, 0.6881], ["O", "4a", 0.2027, 0.2169, 0.0731], ["O", "4a", 0.2153, 0.2472, 0.5858], ["O", "4a", 0.2167, 0.0208, 0.8057], ["O", "4a", 0.2195, 0.4669, 0.8098], ["O", "4a", 0.4306, 0.472, 0.0651], ["O", "4a", 0.4335, 0.018, 0.0691], ["O", "4a", 0.4348, 0.2488, 0.2933], ["O", "4a", 0.4442, 0.2153, 0.8022]], "relaxed_in": "r²SCAN+U (U = 1.7 eV on Mn)", "before_relaxation": {"source": "a calculated one from the Alexandria database", "space_group": "Cc", "cell": {"a": 10.465, "b": 6.068, "c": 10.551, "beta": 110.39}, "sites": [["Mg", "4a", 0, 0.2445, 0], ["Mg", "4a", 0.0733, 0.2494, 0.6877], ["Mn", "4a", 0.1488, 0.2558, 0.3765], ["Mn", "4a", 0.3239, 0.0024, 0.1873], ["Mn", "4a", 0.325, 0.2436, 0.9385], ["Mn", "4a", 0.325, 0.4999, 0.6877], ["O", "4a", 0.2026, 0.2227, 0.0716], ["O", "4a", 0.2139, 0.2469, 0.5846], ["O", "4a", 0.2152, 0.021, 0.8057], ["O", "4a", 0.2184, 0.4676, 0.8095], ["O", "4a", 0.4318, 0.4731, 0.0653], ["O", "4a", 0.4341, 0.0188, 0.0685], ["O", "4a", 0.4355, 0.2493, 0.294], ["O", "4a", 0.4429, 0.2188, 0.8024]]}}, "notes_on_the_results": {"notes": ["Through its 4 O, Mg1 shares corners with 3 Mg (Mg–O–Mg 118 to 122°) and 9 Mn. Through its 6 O, Mg2 shares edges with 6 Mn, and corners with 3 Mg (Mg–O–Mg 118 to 122°) and 3 Mn. Through its 4 O, Mn1 shares corners with 3 Mg and 9 Mn (Mn–O–Mn 118 to 132°). Through their 6 O, Mn2 to Mn4 each share edges with 2 Mg and 4 Mn, and corners with 3 Mg and 3 Mn (Mn–O–Mn 118 to 132°).", "The crystal lies 18 meV per atom above another structure of this formula, a measured one (COD 1528844) in space group I4_1/amd. That structure has a formation energy of −2.335 eV per atom and 11.0 Å³ per atom, and is listed with 14 atoms in its primitive cell. On its own mesh of k-points, that structure's gap is 1.7 eV in r²SCAN+U (a full calculation may find another magnetic order, and a gap that differs by about 1 eV).", "Occupations of the d shells' natural orbitals, out of 1 for each spin, with U = 1.7 eV on Mn: Mn1, majority 0.99 × 2, 0.98, 0.97 × 2 and minority 0.09, 0.08, 0.07, 0.04 × 2; Mn2, majority 1.00, 0.99 × 2, 0.53, 0.49 and minority 0.33, 0.29, 0.12 × 2, 0.10; Mn3, majority 1.00, 0.99 × 2, 0.98, 0.48 and minority 0.24, 0.16, 0.08, 0.06 × 2; Mn4, majority 1.00, 0.99 × 2, 0.98, 0.49 and minority 0.23, 0.16, 0.08, 0.06, 0.05.", "The electrons with a U may settle in several states, and this is the lowest that a search found in this cell."]}, "run_times": {"relaxation_and_ground_state": ["The learned potential PET-OMat, first guess at the structure, which DFT may not use (28 atoms): 12 s on 4 vCPUs (AMD EPYC).", "r²SCAN+U single point, 86 runs (spin-polarised): from 13 s (28 atoms, 32 k-points) to 1.8 min (56 atoms, 80 k-points) on 16 vCPUs, summing to 35 min.", "r²SCAN+U search for the lowest filling of the orbitals (28 atoms, 15 k-points, spin-polarised, light settings): 73 s on 4 vCPUs (AMD EPYC).", "r²SCAN+U search for the lowest filling of the orbitals (56 atoms, 9 k-points, spin-polarised, light settings): 20 s on 16 vCPUs (AMD EPYC).", "r²SCAN+U relaxation, 3 runs (spin-polarised, 6 steps): from 44 s (28 atoms, 64 k-points) to 49 s (56 atoms, 32 k-points) on 16 vCPUs (AMD EPYC), summing to 2.3 min.", "r²SCAN+U single point with band energies, 2 runs (56 atoms, 80 k-points, spin-polarised): 73 s (bands at 11 k-points) and 3.5 min (bands at 96 k-points) on 16 vCPUs (AMD EPYC).", "Together these used 12 vCPU-hours."]}}